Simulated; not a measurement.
{"formula": "FeScIrO6", "space_group": "P-31c", "property": "refractive index and optical absorption", "method": {"name": "r²SCAN+U by independent particles, moved to HSE06's gap, without excitons, local fields, phonons or spin–orbit coupling", "program": "dft", "known_error": "We have no test on magnets, and in our tests on 54 other crystals with direct gaps over 1.2 eV, it missed the refractive index measured below the gap by 3% on average."}, "notes": ["Spin–orbit coupling, which is left out, may change the gap and this spectrum.", "The onsets share the error of HSE06's gap. In our tests on 44 magnetic insulators of 3d metals, HSE06 missed the measured gap, mostly an edge of absorption, by 0.7 eV on average, and was usually too wide.", "The remaining notes are on the crystal's structure and ground state.", "The magnetic orders were compared without spin–orbit coupling, which is strong on Ir, and can change which is lowest.", "r²SCAN+U can choose the wrong magnetic order, or give one to a crystal that really has none."], "caution": "Some of these results are doubtful; see the notes after them.", "values": {"refractive_index_at_long_wavelengths": 3.03, "electronic_permittivity": 9.17, "refractive_index_at_589_nm": 4.25, "refractive_index_at_589_nm_by_polarisation": {"across c": 4.09, "along c": 4.56}, "birefringence_at_long_wavelengths": 0.025, "birefringence_at_589_nm": 0.475, "abbe_number": null, "onset_of_direct_absorption_at_1_per_μm_eV": 1.55, "onset_above_band_gap_eV": 0.39, "onset_of_direct_absorption_at_10_per_μm_eV": 1.89, "direct_absorption_at_589_nm_per_μm": 23, "efficiency_of_an_ideal_solar_cell_0.5_μm_thick_by_direct_absorption_percent": 21.2}, "structure": {"cell": {"a": 5.09, "c": 8.705}, "sites": [["Fe", "2b", 0, 0, 0], ["Sc", "2c", "1/3", "2/3", 0.25], ["Ir", "2d", "2/3", "1/3", 0.25], ["O", "12i", 0.0224, 0.3476, 0.6263]], "relaxed_in": "r²SCAN+U (U = 2.5 eV on Fe)", "starting_structure": "a calculated one from the Alexandria database"}, "ground_state": {"method": "r²SCAN+U", "program": "dft", "energy_above_hull_meV_per_atom": 99, "magnetic_order": "ferrimagnetic"}, "notes_on_the_results": {"notes": ["Every transition is moved up by 0.79 eV, which makes the least direct gap 1.52 eV, as in HSE06. The band gap in HSE06 is 1.17 eV, and without a phonon or the flip of a spin nothing is absorbed between the two.", "The transition across r²SCAN+U's least direct gap, at M, is weak: its Kane energy 2|p|²/m is 0.24 eV, as a mean over polarisations (0.14 across c and 0.43 along c). The first transition at that point whose mean Kane energy is 1 eV or more lies 1.40 eV higher.", "Some polarisation reaches 1 per μm at 1.53 eV, and at 1.63 eV all of them do, a spread of 0.11 eV. By axis, it is first reached at 1.63 eV across c and 1.53 eV along c.", "Up to 9 eV, the mean ε₂, smoothed, has peaks of 13 at 2.4 eV and 6.0 at 6.9 eV.", "Light of 589 nm lies above the direct gap, so the index there is the real part of a complex one, which we haven't tested and which can change fast with the wavelength. The mean index doesn't rise from 656 nm to 486, where it is 4.18 and 3.02, so it has no Abbe number.", "Sunlight (AM1.5G) offers 41.7 mA/cm² above the band gap of 1.17 eV, of which a film 500 nm thick on a mirror, with no reflection at its front, absorbs 26.8 by direct transitions. With only the radiative loss of a perfect absorber with that gap, a film's efficiency would be 21.2%. That is as uncertain as the absorption near the edge.", "The shift exceeds the gap that it corrects, so the strength of the absorption near the edge is uncertain. Where that absorption is strong, the index is uncertain too, even at long wavelengths. In a magnet one shift for all transitions is crude, and those within an ion's own shell, which colour many such crystals, are missing. If p, d or f levels of Ir form a band edge, spin–orbit coupling mixes them, which can brighten a weak or forbidden transition, though not one that parity forbids, and can shrink the spread between polarisations.", "HSE06 can hold up moments and open a false gap in a compound of a 4d or 5d metal that is really a metal, as many ruthenates and molybdates are.", "The remaining notes are on the crystal's structure and ground state.", "The crystal has moments on Ir, which has no U, and in our tests on such compounds so narrow a gap in r²SCAN+U was typically a seventh of HSE06's."]}, "run_times": {"this_property": ["HSE06 single point with band energies (18 atoms, 48 k-points, bands at 3 k-points, spin-polarised): 50 s on 16 vCPUs (AMD EPYC).", "r²SCAN+U single point with independent-particle optics, 2 runs (18 atoms, 320 k-points, spin-polarised): 32 s (1 k-point for the optics, 53 empty bands) and 6.9 min (77 empty bands) on 16 vCPUs (AMD EPYC).", "Together these used 2.2 vCPU-hours."]}}